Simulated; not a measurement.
{"formula": "LaYSc6", "space_group": "P-6m2", "property": "relaxed structure and formation energy", "method": {"name": "r²SCAN", "program": "dft", "known_error": "On alloys and other crystals with few anions or none in our tests, it missed measured formation enthalpies by 0.05 eV per atom and volumes by 1.5% on average. Its competing phases and elements may have used any of our builds. Put on one zero, their energies agreed within 0.13 meV per atom in nine of ten, but about one magnetic run in fifty ended in another state."}, "notes": ["A learned potential took the relaxation's first steps, and DFT finished it. No distortion of lower symmetry was looked for, except any that an order of spins or orbitals brings, so the crystal may be unstable against one.", "The hull is built from a list of measured and predicted phases of these elements, in the same method. Most of those were relaxed by a learned potential and then loosely by DFT, which in a few left the potential's cell as it was.", "In our tests the cohesive energies of 22 transition metals missed by 0.4 eV per atom on average, and a compound carries its elements' errors in proportion.", "The states at the Fermi level are averaged over about 0.1 eV.", "A label such as Sc1 counts that element's sites, in the structure's order.", "The formation energy is relative to double hcp La, hcp Y (ferromagnetic in r²SCAN, unlike the real metal; the moments lower that metal by about 40 meV per Y atom) and hcp Sc (ferromagnetic in r²SCAN, unlike the real metal; the moments lower that metal by about 40 meV per Sc atom).", "Our list of phases has no other structure of this formula, so none was compared.", "r²SCAN can give a metal moments that are too large, or that the real one lacks, and can choose the wrong order."], "structure": {"cell": {"a": 6.839, "c": 5.438}, "sites": [["La", "1a", 0, 0, 0], ["Y", "1d", "1/3", "2/3", 0.5], ["Sc", "3j", 0.5047, 0.4953, 0], ["Sc", "3k", 0.8281, 0.1719, 0.5]], "relaxed_in": "r²SCAN", "before_relaxation": {"source": "a calculated one from the Alexandria database", "space_group": "P-6m2", "cell": {"a": 6.821, "c": 5.356}, "sites": [["La", "1a", 0, 0, 0], ["Y", "1d", "1/3", "2/3", 0.5], ["Sc", "3j", 0.5046, 0.4954, 0], ["Sc", "3k", 0.8285, 0.1715, 0.5]]}}, "values": {"formation_energy_eV_per_atom": 0.053, "energy_above_hull_meV_per_atom": 53, "cohesive_energy_eV_per_atom": 3.97, "band_gap_eV": 0.0, "states_at_fermi_level_per_eV_per_atom": 1.13, "unenhanced_sommerfeld_coefficient_mJ_per_K2_per_mol_of_atoms": 2.67, "density_g_per_cm3": 3.75, "volume_Å3_per_atom": 27.53, "magnetic_order": "ferromagnetic", "kind_of_order_is_decided_in_this_method": true, "net_moment_μB_per_formula_unit": 4.34, "dimensions_of_bonding": 3, "is_polar": false, "nearest_neighbours_Å": {"Sc–Sc": 3.31, "Y–Sc": 3.39, "La–Sc": 3.4}, "neighbours": {"La": "12 Sc (6 at 3.40 and 6 at 3.42 Å) [anticuboctahedron]", "Y": "12 Sc (6 at 3.39 and 6 at 3.42 Å) [anticuboctahedron]", "Sc1": "8 Sc (2 at 3.32, 4 at 3.33 and 2 at 3.52 Å), 2 Y at 3.39 Å and 2 La at 3.42 Å [anticuboctahedron]", "Sc2": "8 Sc (2 at 3.31, 4 at 3.33 and 2 at 3.53 Å), 2 La at 3.40 Å and 2 Y at 3.42 Å [anticuboctahedron]"}, "lowest_mixture_of_other_formulas": [{"formula": "Sc", "share_of_atoms": 0.75}, {"formula": "La", "share_of_atoms": 0.125}, {"formula": "Y", "share_of_atoms": 0.125}], "energy_above_that_mixture_meV_per_atom": 53}, "run_times": {"relaxation_and_ground_state": ["The learned potential PET-MAD, first guess at the structure, which DFT may not use (8 atoms): 13 s on 4 vCPUs (Intel Xeon).", "r²SCAN single point, 30 runs (8 atoms): from 7 s (175 k-points, light settings) to 54 s (576 k-points, spin-polarised) on 4 vCPUs, summing to 15 min.", "r²SCAN single point, 11 runs (spin-polarised): from 9 s (8 atoms, 175 k-points, light settings) to 49 s (16 atoms, 288 k-points) on 16 vCPUs (AMD EPYC), summing to 3.8 min.", "r²SCAN relaxation, 2 runs (spin-polarised, 5 steps): 20 s (8 atoms, 252 k-points) and 32 s (16 atoms, 80 k-points) on 16 vCPUs (AMD EPYC).", "r²SCAN single point, 7 runs (8 atoms, 175 k-points, spin-polarised, light settings): 30 s to 8.1 min each on 4 vCPUs, summing to 21 min.", "r²SCAN single point, 3 runs (8 atoms, 175 k-points, spin-polarised, light settings): 69 s to 2.3 min each on 16 vCPUs (AMD EPYC), summing to 4.7 min.", "r²SCAN single point with band energies (8 atoms, 576 k-points, bands at 106 k-points, spin-polarised): 27 s on 16 vCPUs (Intel Xeon).", "Together these used 5.0 vCPU-hours."]}}